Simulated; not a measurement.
{"formula": "C4H3N3O4Zn", "space_group": "Pca2_1", "property": "electric field gradients and quadrupole couplings", "method": {"name": "r²SCAN+rVV10", "program": "dft", "known_error": "In our tests on 74 crystals, 83 quadrupole couplings of various elements lay typically 10% from the measured ones, and within 25% four times in five, though small ones can be far off."}, "notes": ["The gradients are for atoms at rest. Vzz is the tensor's principal value of largest size. A coupling is the size of eQVzz/h, for the isotope's tabulated quadrupole moment Q (Stone, IAEA, INDC(NDS)-0833, 2021). A site's number counts its element's sites in the structure's order.", "Our tests had no ²H, and no ¹⁴N in a molecule. Where water or a CH₃, NH₃ or NH₄ group turns, a measured coupling is an average, and can be far smaller.", "The remaining notes are on the crystal's structure and ground state.", "The gap in r²SCAN+rVV10 is typically 20 to 30% too narrow, by our tests."], "caution": "Some of these results are doubtful; see the notes after them.", "values": {"sites": {"Zn": {"Vzz_1e21_V_per_m2": -3.5, "asymmetry": 0.48, "isotope": "67Zn", "quadrupole_coupling_size_MHz": 10.3, "highest_NQR_line_MHz": 2.97}, "C1": {"Vzz_1e21_V_per_m2": 4.3, "asymmetry": 0.55}, "C2": {"Vzz_1e21_V_per_m2": -2.48, "asymmetry": 0.41}, "C3": {"Vzz_1e21_V_per_m2": -2.65, "asymmetry": 0.43}, "C4": {"Vzz_1e21_V_per_m2": 1.66, "asymmetry": 0.85}, "O1": {"Vzz_1e21_V_per_m2": -10.4, "asymmetry": 0.72, "isotope": "17O", "quadrupole_coupling_size_MHz": 6.43, "highest_NQR_line_MHz": 1.78}, "O2": {"Vzz_1e21_V_per_m2": -21.5, "asymmetry": 0.81, "isotope": "17O", "quadrupole_coupling_size_MHz": 13.3, "highest_NQR_line_MHz": 3.62}, "O3": {"Vzz_1e21_V_per_m2": -10.3, "asymmetry": 0.9, "isotope": "17O", "quadrupole_coupling_size_MHz": 6.41, "highest_NQR_line_MHz": 1.72}, "O4": {"Vzz_1e21_V_per_m2": -20.9, "asymmetry": 0.87, "isotope": "17O", "quadrupole_coupling_size_MHz": 12.9, "highest_NQR_line_MHz": 3.5}, "N1": {"Vzz_1e21_V_per_m2": -1.7, "asymmetry": 0.74, "Vzz_axis": "at 61° to its shortest bond (to O)", "isotope": "14N", "quadrupole_coupling_size_MHz": 0.841, "highest_NQR_line_MHz": 0.787}, "N2": {"Vzz_1e21_V_per_m2": -4.65, "asymmetry": 0.53, "Vzz_axis": "at 56° to its shortest bond (to C)", "isotope": "14N", "quadrupole_coupling_size_MHz": 2.3, "highest_NQR_line_MHz": 2.03}, "N3": {"Vzz_1e21_V_per_m2": -4.43, "asymmetry": 0.61, "Vzz_axis": "at 56° to its shortest bond (to C)", "isotope": "14N", "quadrupole_coupling_size_MHz": 2.19, "highest_NQR_line_MHz": 1.98}, "H1": {"Vzz_1e21_V_per_m2": 2.55, "asymmetry": 0.05, "isotope": "2H", "quadrupole_coupling_size_MHz": 0.176, "highest_NQR_line_MHz": 0.134}, "H2": {"Vzz_1e21_V_per_m2": 2.89, "asymmetry": 0.08, "isotope": "2H", "quadrupole_coupling_size_MHz": 0.2, "highest_NQR_line_MHz": 0.154}, "H3": {"Vzz_1e21_V_per_m2": 2.87, "asymmetry": 0.08, "isotope": "2H", "quadrupole_coupling_size_MHz": 0.198, "highest_NQR_line_MHz": 0.153}}}, "structure": {"cell": {"a": 13.982, "b": 4.546, "c": 10.662}, "sites": [["Zn", "4a", 0.1478, 0.215, 0], ["C", "4a", 0.0346, 0.7436, 0.0199], ["C", "4a", 0.1324, 0.9736, 0.7387], ["C", "4a", 0.1813, 0.9691, 0.6253], ["C", "4a", 0.2366, 0.207, 0.2591], ["O", "4a", 0.0209, 0.0171, 0.0191], ["O", "4a", 0.0876, 0.4084, 0.2557], ["O", "4a", 0.1158, 0.6333, 0.9991], ["O", "4a", 0.1766, 0.4648, 0.4224], ["N", "4a", 0.1623, 0.3701, 0.3151], ["N", "4a", 0.1853, 0.1258, 0.823], ["N", "4a", 0.2354, 0.1171, 0.1395], ["H", "4a", 0.0267, 0.4008, 0.5383], ["H", "4a", 0.064, 0.8789, 0.7621], ["H", "4a", 0.1606, 0.8716, 0.5374]], "relaxed_in": "r²SCAN+rVV10", "starting_structure": "a measured one from the Crystallography Open Database"}, "ground_state": {"method": "r²SCAN+rVV10", "program": "dft", "energy_above_hull_meV_per_atom": 388, "magnetic_order": "none"}, "notes_on_the_results": {"notes": ["By Löwdin's projections, N1's p orbital along the axis of Vzz holds 1.12 electrons, and the two across it 1.08 each on average; N2's p orbital along the axis of Vzz holds 1.55 electrons, and the two across it 1.24 each on average; N3's p orbital along the axis of Vzz holds 1.54 electrons, and the two across it 1.24 each on average. These counts move charge from anions to cations, so they compare only between sites with like neighbours, and to about 0.03 electron. In our tests such counts followed large changes of a gradient, but not always those of about 10%.", "Where the asymmetry is near 1, Vzz's sign and axis say little."]}, "run_times": {"this_property": ["r²SCAN+rVV10 single point with electric field gradients (60 atoms, 60 k-points): 37 s on 16 vCPUs (AMD EPYC).", "r²SCAN+rVV10 single point (60 atoms, 60 k-points): 41 s on 16 vCPUs (AMD EPYC).", "Together these used 21 vCPU-minutes."]}}